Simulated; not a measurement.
{"formula": "K2NaGaBr4", "space_group": "P2/m", "property": "band gap", "method": {"name": "HSE06, without phonons or spin–orbit coupling, but for the values that name the coupling", "program": "dft"}, "notes": ["Coordinates of k are in the reciprocal axes of the conventional cell."], "structure": {"cell": {"a": 7.705, "b": 4.452, "c": 7.769, "beta": 109.31}, "sites": [["K", "1a", 0, 0, 0], ["K", "1f", 0, 0.5, 0.5], ["Na", "1e", 0.5, 0.5, 0], ["Ga", "1g", 0.5, 0, 0.5], ["Br", "2m", 0.2716, 0, 0.7648], ["Br", "2n", 0.267, 0.5, 0.2468]], "relaxed_in": "r²SCAN+rVV10", "starting_structure": "a calculated one from the Alexandria database"}, "values": {"band_gap_eV": 4.07, "gap_type": "indirect", "valence_top_at": "zone-boundary point k = (0, 0, 0.5)", "conduction_bottom_at": "zone-boundary point k = (0.5, 0, 0)", "least_direct_gap_eV": 4.2, "least_direct_gap_at": "zone-boundary point k = (0, 0, 0.5)", "band_gap_with_spin_orbit_eV": 4.05}, "ground_state": {"method": "r²SCAN+rVV10", "program": "dft", "energy_above_hull_meV_per_atom": 79, "band_gap_eV": 3.54, "magnetic_order": "none"}, "notes_on_the_results": {"notes": ["The gap with spin–orbit coupling is HSE06's, less the 0.02 eV that the coupling takes from the gap in r²SCAN on this structure."], "on_the_method": {"known_error": "In our tests on ten ionic halides to which it gave 4 to 6 eV, HSE06 was 1.1 to 2.6 eV narrower than the measured band gap."}}, "run_times": {"this_property": ["HSE06 single point with band energies (8 atoms, 30 k-points, bands at 9 k-points): 25 s on 16 vCPUs (Intel Xeon).", "r²SCAN single point, 2 runs (8 atoms): 11 s (36 k-points) and 21 s (144 k-points) on 4 vCPUs (Intel Xeon).", "r²SCAN single point with band energies, 2 runs (8 atoms, 36 k-points): 15 s (bands at 96 k-points) and 15 s (bands at 34 k-points) on 4 vCPUs (Intel Xeon).", "r²SCAN+SOC single point with band energies (8 atoms, 36 k-points, with a search for the band edges over many further k-points): 10 s on 16 vCPUs (Intel Xeon).", "Together these used 13 vCPU-minutes.", "Of these, the runs added for a study of the band edges with spin–orbit coupling (methods run: r²SCAN, r²SCAN+SOC) used 6.8 vCPU-minutes.", "A calculation may also rest on runs that weren't added for it."]}}